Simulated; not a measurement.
{"formula": "Y4P2Se", "space_group": "R-3m", "property": "plasma frequency and Fermi velocity", "method": {"name": "r²SCAN+rVV10", "program": "The DFT code and BoltzTraP2 26.3.1", "known_error": "In our tests on 28 metals, its plasma frequencies missed the measured ones by 13% in the median and were mostly too high, most of all in the magnets Fe and FeSn, at 1.7 and 2.6 times the measured."}, "notes": ["BoltzTraP2 interpolated the bands from 438 irreducible k-points. The sums over the Fermi surface are at 300 K, without spin–orbit coupling. The plasma frequency is Drude's, unscreened. All electrons are taken to have one mean free path λ, which isn't calculated. Correlations that make electrons heavier are left out.", "These are the figures of the magnetic order that is given, and can change much with that order.", "The remaining notes are on the crystal's structure and ground state.", "r²SCAN+rVV10 can give a metal moments that are too large, or that the real one lacks, and can choose the wrong order."], "structure": {"cell": {"a": 3.962, "c": 38.862}, "sites": [["Y", "6c", 0, 0, 0.1273], ["Y", "6c", 0, 0, 0.2864], ["P", "6c", 0, 0, 0.4199], ["Se", "3a", 0, 0, 0]], "relaxed_in": "r²SCAN+rVV10", "starting_structure": "a calculated one from the Alexandria database"}, "values": {"plasma_frequency_eV": 2.52, "rms_fermi_velocity_1e5_m_per_s": 4.1, "resistivity_times_mean_free_path_1e-16_ohm_m2": 33.2, "lowest_plasma_frequency_eV": 1.82, "highest_plasma_frequency_eV": 2.81, "resistivity_times_mean_free_path_along_best_axis_1e-16_ohm_m2": 26.8, "resistivity_times_mean_free_path_along_worst_axis_1e-16_ohm_m2": 63.9}, "ground_state": {"method": "r²SCAN+rVV10", "program": "dft", "energy_above_hull_meV_per_atom": 41, "magnetic_order": "antiferromagnetic"}, "notes_on_the_results": {"notes": ["The plasma frequency is 2.81 eV in the ab plane and 1.82 along c, with a root mean square of 2.52. On their own k-mesh, these sums have 0.37 states per eV and atom at the Fermi level.", "The resistivity times λ is 26.8 × 10⁻¹⁶ Ω m² in the ab plane and 63.9 along c, with a harmonic mean of 33.2."]}, "run_times": {"this_property": ["r²SCAN+rVV10 single point with band energies, 7 runs (14 atoms, 361 k-points, spin-polarised): from 16 s (bands at 33 k-points) to 1.7 min (bands at 320 k-points) on 16 vCPUs (AMD EPYC), summing to 7.0 min.", "BoltzTraP2, band interpolation and Boltzmann transport, 4 runs (14 atoms, 8 bands): from 5 s (33 irreducible k-points) to 5 s (438 irreducible k-points) on 4 vCPUs (AMD EPYC), summing to 20 s.", "Together these used 1.9 vCPU-hours."]}}